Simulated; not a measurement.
{"formula": "NiMoO4", "space_group": "P2/c", "property": "a calculation that gave no result", "of": {"calculation": "a search for hops in a learned potential", "settings": {"ion": "Ni", "by": "interstitial"}}, "method": {"name": "a search for hops in a learned potential, for the crystal as relaxed in r²SCAN+U (U = 2.4 eV on Ni and 2.7 eV on Mo)", "program": "UPET 0.3.1, and the DFT code"}, "notes": ["The remaining notes are on the crystal's structure and ground state.", "In our tests on oxides of divalent Mn or Ni, the gap in r²SCAN with a U was mostly too narrow, by up to 1.8 eV.", "r²SCAN+U can choose the wrong magnetic order, or give one to a crystal that really has none."], "structure": {"cell": {"a": 4.603, "b": 5.687, "c": 4.871, "beta": 90.77}, "sites": [["Ni", "2e", 0, 0.1611, 0.25], ["Mo", "2f", 0.5, 0.6862, 0.25], ["O", "4g", 0.2425, 0.122, 0.9056], ["O", "4g", 0.2798, 0.3922, 0.4341]], "relaxed_in": "r²SCAN+U (U = 2.4 eV on Ni and 2.7 eV on Mo)", "starting_structure": "a calculated one from the Materials Project"}, "ground_state": {"method": "r²SCAN+U", "program": "dft", "energy_above_hull_meV_per_atom": 0, "magnetic_order": "antiferromagnetic"}, "notes_on_the_results": {"notes": ["No barrier is given for interstitial Ni, since the search in the learned potential failed to reach the saddle of a hop that may decide the barrier. So DFT had no sound path to calculate. The search ran in the learned potential PET-OMat, in a supercell of 96 atoms that repeats every 10.8 Å, with the crystal's lattice held. The interstitial and its saddles were then relaxed again in a cell of 288 atoms (13.3 Å), whose energies are given. The potential has no notion of charge. The interstitial can rest in several forms. Form A is at (0.00, 0.60, 0.25), with 6 O at 1.98 to 2.03 Å and 2 Mo at 2.61 Å. Form B, which is 0.41 eV higher, is at (0.50, 0.12, 0.25), with 6 O at 2.02 Å and 3 Mo at 2.71 to 2.80 Å. Energies are counted from the interstitial's lowest form. The interstitial's lowest hops are one from form B to form B, in which 2 atoms move together, by 2.31 and 2.31 Å, with its saddle at 1.42 eV (2.74 in the smaller cell); one from form A to form A, of 2.67 Å in the bc plane, at 1.50 eV; one from form A to form B, in which 2 atoms move, but not in step, by 2.48 and 2.31 Å, at 2.12 eV; one from form A to form B, in which 2 atoms move, but not in step, by 2.80 and 2.31 Å, at 2.38 eV; one from form B to form B, of 2.80 Å along ⟨012⟩, at 2.44 eV. Of 23 candidate hops, 20 were followed to a saddle, and 13 of those proved to be several hops in a row. As the potential relaxes them, without DFT, the hops that it followed to a saddle cross the crystal along a at 1.42 eV, which fails a check and may be far off. That figure doesn't count as a value. Halfway along, and roughly relaxed by the potential in the smaller cell, one hop whose saddle wasn't reached lies at 0.36 eV (though its saddle is probably over 0.43). The search broke down there, so that is no result. Its band had its highest image at 11.63 eV when given up, which is no result either. Every barrier, place, length and energy here, but the perfect crystal's, comes from structures that the learned potential relaxed and DFT didn't. Fixed settings of the search for hops, unless a run says otherwise: BFGS relaxes the defect's forms to 0.015 eV/Å or for 150 steps, whichever comes first. Each hop is first relaxed halfway along, in up to 5 of the roomiest ways past the atoms in between. Only hops that may bear on a barrier, and a few more, get a band, by one of those ways. Another way gets one only if its middle lies below that band's top, so a lower way can be missed. A band starts with 5 to 9 images between its ends, and has springs of 1 eV/Å² and the improved tangent. FIRE moves it to 0.3 eV/Å or for 25 steps, and then, with its top image climbing and looser limits for the others, to 0.04 eV/Å or for 80 steps. A band that passes a resting place is split there. A top image that hasn't settled is then moved on its own, by BFGS. A hop is given up if its ends relax to other places, if over 0.12 eV/Å is left on its top image, or if an atom jumps over 2.2 Å between images. In a larger cell BFGS relaxes each form and saddle to 0.01 eV/Å or for 110 steps, with a saddle kept from moving along its band. Any band still running 120 minutes into the search is stopped, and so is any relaxation at 180 minutes. Within one search, any second potential only recalculates the energies, with no atom moved, and its figures aren't given here."]}, "run_times": {"this_calculation": ["The learned potential PET-OMat, relaxations and nudged elastic bands for an interstitial's hops, then single points of the smaller cell in MACE-MPA-0 (97 atoms, at least 20 paths, minima and saddles relaxed again with 289 atoms): 51 min on 16 vCPUs (Intel Xeon)."]}}